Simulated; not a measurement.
{"step": "Ru(dmpd)2* → Ru(dmpd)* + dmpd*", "covered_by": "NH*, 10 in the cell, or 5.9 a nm²", "abbreviations": {"dmpd": "2,4-dimethylpentadienyl, C7H11"}, "face": "Ru(10-15)", "about": "Part of a network of reactions for the thermal atomic layer deposition of Ru on itself. The slab was cut from the crystal at rev-vdW-DF2's lattice (a = 2.711, c = 4.276 Å), and is 7.2 Å thick, with its lowest 50% of atoms held. It has narrow (0001) terraces, between steps of both close-packed sorts. In rev-vdW-DF2's tests of this slab with Cl, CO and an adatom, a finer k-mesh than the energies' moved an energy of adsorption by up to 0.01 eV (0.6%), a wider cell (where the site was the same) by 0.01 eV (0.6%), and more held layers by 0.13 eV (7.0%), where the percentages are of those energies' mean size.", "method": "Plane-wave PAW DFT in our DFT code. rev-vdW-DF2 made the structures and vibrations, from starts that learned potentials proposed, and r²SCAN+rVV10, optB88-vdW and RPBE are single points on those structures. optB88-vdW is close kin to rev-vdW-DF2, so their agreement shows little. RPBE has no dispersion, so it binds large fragments too weakly, to the slab and to each other. A star marks what is adsorbed. Energies are electronic, with no zero-point energy unless they say so. PET-MAD ran with D3 dispersion. The slab is Ru100, with its lowest 50 atoms held, in a cell of 1.69 nm² by 27.5 Å, with a dipole correction. Its k-mesh is 2×2 shifted for structures and 2×2 shifted for energies, which are extrapolated from a Gaussian smearing of 0.2 eV. Each energy had a search for lower electronic states. rev-vdW-DF2's also tested for a magnet, and the other methods have spin only where it found one. In a bond or a structure the slab's atoms are marked (s) and the layer's (l), and z is from the slab's highest atom under the layer alone. Atoms count as bonded within 1.22 times the sum of their covalent radii plus 0.1 Å, and hollows of different stacking aren't told apart. Wavenumbers are with the slab held still, so by the reduced mass the stretch of a bond to one of its atoms is too low, by up to about half where that atom is much the lighter. The layer is held still too, so the stretch of a heavy atom's bond to one of its light atoms can be several times too low. The layer's copies are spectators, and whatever the equation names is added to them. Every structure has that same count, which stay whole on the slab but are arranged anew, and its energy is taken against the layer alone, as its own search arranged it, which needn't be the lowest way. What is added can squeeze the spectators into the rest of a small cell, which can cost more than on a wide face at this coverage. Only a metal atom that is added, bare or in a complex, may bond to spectators, and not if one of its ligands is their like. Any other bond to one counts as another species, and so as another step. Whether such a layer would form, or last at a process's temperature, isn't tested here. Each reactant and product is at its lowest found, in a cell of its own with the whole layer. But Ru(dmpd)2* was sought by landing the free molecule, so a lower form may lie behind a barrier. A path may pass through such a form, and the values still count from the given one.", "the_layer_alone_in_rev-vdW-DF2": {"copies_by_their_bonds": {"N to 3 Ru": 8, "N to 4 Ru": 2}}, "search": "The learned potential PET-MAD began 32 scans, tried tops in 128 further arrangements of the spectators, and refined the lowest. DFT tried 2 of its lowest paths, and a lower one may exist. Moves between sites, of the spectators too, are taken to be faster than the step.", "known_errors": ["Against 15 barriers of small molecules on Ru, Rh, Ir and NiAl, derived from measurements (three are those of functionals that match molecular beams, one of them RPBE), the mean absolute error was 0.41 eV (46% of the mean size) in rev-vdW-DF2, 0.50 (55%) in r²SCAN+rVV10, 0.35 (39%) in optB88-vdW and 0.16 (18%) in RPBE. On average rev-vdW-DF2 put the 7 from the gas 0.56 eV (77%) too low, the 5 splittings on the surface 0.29 eV (31%) too low and the 3 recombinations 0.28 eV (22%) too high. In rev-vdW-DF2, 29 differences between them of over 0.2 eV (0.87 on average) were 58% off, and 86% had the right sign. So rev-vdW-DF2 missed our pass mark (0.2 eV and 25%, with differences under 50% off and 85% right in sign). RPBE met it. Trends between faces are barely tested. No measured case had a halogen, a precursor or a large ligand, or was on Mo or a silicide.", "In all 26 whole reactions that were checked against tabulated enthalpies (of metal halides, carbonyls and RuO₄), all four methods put the way from the gaseous precursor to the film too far uphill, by a mean 1.6 to 1.9 eV a molecule (47% to 57% of the mean size). Their spread doesn't show this error, and how it's shared among the steps is unknown.", "That check is of clean faces. Among spectators only two values were checked, water's binding among O on Ru and CO's barrier to burning among O on Rh (with 0.44 of a layer, against the measured 0.5), and the mean absolute error was 0.18 eV (20% of the mean size) in rev-vdW-DF2, 0.33 (37%) in r²SCAN+rVV10, 0.18 (21%) in optB88-vdW and 0.27 (30%) in RPBE. These are too few for a pass.", "A lower arrangement may exist. A fragment that is no step's reactant has seldom had such a start.", "Of 161 random states and tops on covered faces, a search twice as long from another seed found one lower by over 0.1 eV for 29 (18%), by 1.12 eV at most, and only a higher one for 25. It found one for 1 of the 2 that had none.", "In 14 random cases with no spin in the narrower cells, VASP's r²SCAN+rVV10 gave the saddles' heights over their two ends within 0.008 eV of this program's on average (1.0% of their mean size), and 0.04 eV at worst."], "outcome": "The top is a saddle that was converged on DFT's forces, with a negative curvature along its mode. DFT relaxations from its two sides gave the structures before and after it. Those could stop at 0.05 eV/Å, so either may be a shelf and no true minimum.", "top_above_the_reactants_eV": {"covered": {"rev-vdW-DF2": 0.22, "r²SCAN+rVV10": 0.21, "optB88-vdW": 0.11, "RPBE": -0.08, "range": "0.30 eV, 194% of their mean size (0.11 eV without RPBE)"}, "clean": {"rev-vdW-DF2": 0.26, "r²SCAN+rVV10": 0.33, "optB88-vdW": 0.22, "RPBE": 0.17}}, "top_above_the_free_molecule_eV": {"covered": {"rev-vdW-DF2": -1.52, "r²SCAN+rVV10": -1.99, "optB88-vdW": -1.62, "RPBE": 1.7, "range": "3.69 eV, 216% of their mean size (0.47 eV without RPBE)", "signs": "differ, but only by RPBE's"}, "clean": {"rev-vdW-DF2": -4.5, "r²SCAN+rVV10": -5.12, "optB88-vdW": -4.28, "RPBE": -1.14}}, "rise_of_the_top_from_the_clean_face_eV": {"rev-vdW-DF2": 2.98, "r²SCAN+rVV10": 3.13, "optB88-vdW": 2.67, "RPBE": 2.84, "range": "0.46 eV, 16% of their mean size (0.46 eV without RPBE)", "signs": "agree"}, "entrance": "PET-MAD pressed the molecule through the layer onto the slab and lifted it off in several ways, and DFT relaxed only the highest point of the lowest one or two, with the height of its centre held and springs that keep its bonds from stretching far, which can raise it. A point whose layer then moved by over 0.8 Å is passed over, so the easiest way in may be lower. It lay 3.9 Å from the slab, and at 0.52 eV against the free molecule in rev-vdW-DF2. It was still 1.5 Å above the layer there, so that energy probably comes from bending the molecule or rearranging the layer, which weren't told apart. It may be a real cost of getting ready to bind, or may be the search's.", "rates": {"about": "By transition-state theory, at kT/h over the highest in free energy of the top and the two sides, with no tunnelling, diffusion or count of equivalent paths. Where two fragments meet, a constant is per site, and is to be multiplied by both coverages. The adsorbate's atoms vibrate harmonically on a rigid slab, with imaginary modes and those under 50 cm⁻¹ raised to that, which understates the entropy of what is loosely bound. They leave out the layer's own vibrations and the entropy of its arrangements. The products apart have no energy here, so no rise to them is counted.", "°C": [200, 300, 400], "forward": {"rev-vdW-DF2_zero_point_change_to_the_top_eV": 0.0, "rev-vdW-DF2_prefactor_over_the_top_at_300_°C_per_s": "3.8e+13", "log10_rate_constant_per_s": {"rev-vdW-DF2": [11.2, 11.7, 12.0], "r²SCAN+rVV10": [11.3, 11.8, 12.1], "optB88-vdW": [12.4, 12.7, 12.9], "RPBE": [13.0, 13.1, 13.1], "range": [1.8, 1.4, 1.1], "range_without_RPBE": [1.2, 1.0, 0.9]}}, "from_the_gas": {"about": "Of an ideal gas that is trapped at every collision, and then either leaves or takes this step, on 15 sites a nm². It assumes a free way to where the path begins, which may be a ready hole in the layer, so the real chance may be orders of magnitude lower.", "collisions_per_site_and_s_at_10_Pa": [4700.0, 4300.0, 4000.0], "log10_chance_per_collision_if_the_way_in_is_free": {"rev-vdW-DF2": [0.0, 0.0, 0.0], "r²SCAN+rVV10": [0.0, 0.0, 0.0], "optB88-vdW": [0.0, 0.0, 0.0], "RPBE": [-24.0, -20.7, -18.3], "range": [24.0, 20.7, 18.3], "range_without_RPBE": [0.0, 0.0, 0.0]}}}, "in_rev-vdW-DF2": {"apart": {"Ru(dmpd)2*": "Ru to 5 Ru; C to 1 Ru (×5); H to 1 Ru; C to 2 Ru"}, "along_the_path": {"before": {"eV_against_the_top_on_the_structures_mesh": -0.23, "parting_Ru1–C2_Å": 2.22, "bonded": "Ru to 5 Ru; C to 1 Ru (×5); H to 1 Ru; C to 2 Ru"}, "top": {"eV_against_the_top_on_the_structures_mesh": 0.0, "parting_Ru1–C2_Å": 2.97, "bonded": "Ru to 5 Ru; C to 2 Ru (×2); C to 1 Ru (×3)"}, "after": {"eV_against_the_top_on_the_structures_mesh": -0.2, "parting_Ru1–C2_Å": 4.21, "bonded": "Ru to 5 Ru; C to 1 Ru (×4); C to 2 Ru"}}, "at_the_top": {"bonds_to_the_slab_Å": {"Ru1–Ru(s)": [2.63, 2.71, 2.72, 2.73, 2.93], "C10–Ru(s)": [2.37, 2.46], "C12–Ru(s)": [2.11], "C13–Ru(s)": [2.28, 2.44], "C30–Ru(s)": [2.18], "C31–Ru(s)": [2.13]}, "own_bonds_Å": {"C2–C5": 1.34, "C5–C6": 1.51, "C5–C10": 1.49, "C10–C12": 1.47, "C12–C13": 1.45, "C12–C16": 1.51, "Ru1–C20": 2.16, "Ru1–C23": 2.16, "C20–C23": 1.42, "C23–C24": 1.5, "Ru1–C28": 2.27, "C23–C28": 1.44, "C28–C30": 1.49, "C30–C31": 1.45, "C30–C34": 1.52}, "bader_charge_e": -0.74, "bader_charges_e": {"Ru1": 0.25, "C2": -0.11, "C5": -0.01, "C6": 0.03, "C10": -0.17, "C12": -0.1, "C13": -0.22, "C16": 0.03, "C20": -0.15, "C23": -0.08, "C24": 0.04, "C28": -0.11, "C30": -0.08, "C31": -0.22, "C34": 0.03}, "work_function_eV": {"the_layer_alone": 3.76, "with_it": 3.35}, "wavenumbers_cm-1": "40i 53 66 82 92 101 118 124 132 146 155 172 178 189 198 201 209 220 241 248 257 264 320 323 350 352 384 389 399 422 424 466 483 517 553 557 562 606 656 728 733 744 794 819 847 855 867 881 898 901 927 939 955 958 966 980 991 996 997 1003 1021 1031 1033 1168 1173 1227 1233 1252 1289 1323 1332 1336 1341 1346 1350 1375 1376 1389 1392 1405 1416 1419 1422 1427 1429 1434 1437 1449 1616 2772 2875 2892 2913 2927 2949 2963 2965 2972 2975 2988 2998 3000 3008 3011 3015 3017 3032 3055 3070 3091 3099", "to_the_nearest_spectators_Å": ["H37–H(l) 2.03", "H17–H(l) 2.17", "H3–H(l) 2.18"], "structure_Å": "Ru1 0.00 0.00 0.88; C2 1.33 -2.14 2.46; H3 1.20 -2.43 1.41; H4 0.62 -2.52 3.20; C5 2.40 -1.43 2.85; C6 2.69 -1.11 4.30; H7 2.79 -0.03 4.46; H8 3.65 -1.56 4.59; H9 1.91 -1.49 4.97; C10 3.52 -1.08 1.94; H11 3.96 -0.10 2.19; C12 4.60 -2.08 1.97; C13 4.29 -3.49 1.92; H14 5.07 -4.12 2.34; H15 3.28 -3.82 2.17; C16 5.97 -1.66 2.46; H17 6.25 -0.67 2.08; H18 6.74 -2.39 2.16; H19 5.96 -1.61 3.57; C20 -1.13 1.53 1.92; H21 -2.04 1.67 1.33; H22 -0.63 2.46 2.19; C23 -0.97 0.40 2.77; C24 -0.19 0.55 4.05; H25 -0.83 1.03 4.81; H26 0.70 1.20 3.92; H27 0.13 -0.42 4.45; C28 -1.50 -0.87 2.35; H29 -1.04 -1.72 2.87; C30 -2.90 -1.18 1.97; C31 -3.20 -2.57 1.67; H32 -2.42 -3.33 1.92; H33 -4.21 -2.96 1.86; C34 -3.96 -0.38 2.71; H35 -3.85 0.70 2.56; H36 -3.87 -0.57 3.80; H37 -4.98 -0.67 2.42; Ru(s) 0.66 0.51 -1.72; Ru(s) -1.84 0.66 -1.01; Ru(s) -0.69 -1.66 -1.04; Ru(s) 1.41 2.43 0.03; Ru(s) 2.57 0.09 0.00; Ru(s) 3.96 -2.33 -0.02; Ru(s) 5.18 -4.71 0.00; Ru(s) -3.11 -1.50 -0.17; H(l) -5.83 -1.61 0.83; H(l) 7.05 0.94 0.87; H(l) 0.18 -4.34 1.67"}}, "notes": ["On the clean face, the reactants are still whole on both sides of the saddle, so it only changes how they're bound. ", "Where a top lies below the reactants or the products, the barrier is only the rise to the higher of those.", "In RPBE the reactant lies above the free molecule at this structure, so barriers and rates from that state mean little there."], "doubts": ["Some of these results are doubtful; see the notes after them."], "notes_on_the_results": {"doubts": ["In rev-vdW-DF2 1 of 4 starts of Ru(dmpd)2* on the clean face didn't stay as they were. The lowest of those became Ru(CH3C(CH)CHC(CH2)CH3)(dmpd)* + H*, 0.27 eV below the given state, which may be short-lived."]}, "run_times": ["a search for a fragment's layers with the learned potential PET-MAD (170 atoms): 4,888 s on 16 vCPUs (AMD EPYC).", "anneals by molecular dynamics, and relaxations with a learned potential, and not DFT (120 atoms): 128 s on one shared H100.", "relaxations with a learned potential, and not DFT (120 atoms): 1 s on one shared H100.", "rev-vdW-DF2 relaxation of a slab in our DFT code, 5 runs (120 atoms): 180 to 548 s each on 16 vCPUs (AMD EPYC, Intel Xeon).", "rev-vdW-DF2 single point on a slab in our DFT code, with a search for lower electronic states, 4 runs (120 to 157 atoms): 82 to 895 s each on 16 vCPUs (AMD EPYC).", "a search for a fragment's poses with the learned potential PET-MAD (137 atoms): 2,494 s on 16 vCPUs (Intel Xeon).", "a search for a step's saddles with the learned potential PET-MAD, 2 runs (137 to 157 atoms): 3,278 to 6,922 s each on 16 vCPUs (Intel Xeon).", "a search for a fragment's poses among spectators with the learned potential PET-MAD (157 atoms): 1,703 s on 16 vCPUs (AMD EPYC).", "rev-vdW-DF2 search for a saddle and its ends in our DFT code, with the learned potential PET-MAD choosing the steps (157 atoms): 1,641 s on 16 vCPUs (AMD EPYC).", "r²SCAN+rVV10 single point on a slab in our DFT code, with a search for lower electronic states, 2 runs (120 to 157 atoms): 334 to 506 s each on 16 vCPUs (AMD EPYC, Intel Xeon).", "optB88-vdW single point on a slab in our DFT code, with a search for lower electronic states, 2 runs (120 to 157 atoms): 61 to 229 s each on 16 vCPUs (AMD EPYC, Intel Xeon).", "RPBE single point on a slab in our DFT code, with a search for lower electronic states, 2 runs (120 to 157 atoms): 70 to 97 s each on 16 vCPUs (AMD EPYC).", "rev-vdW-DF2 force constants of an adsorbate by finite differences in our DFT code, 7 runs (157 atoms): 1,403 to 3,618 s each on 16 vCPUs (AMD EPYC, Intel Xeon)."]}